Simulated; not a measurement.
{"formula": "CdBe4Te5", "space_group": "I-4m2", "property": "quasiparticle band gap", "method": {"name": "G₀W₀ from r²SCAN, without phonons or spin–orbit coupling, but for the values that name the coupling", "program": "dft", "known_error": "In our tests on 16 semiconductors with heavy atoms, none an oxide, G₀W₀ from r²SCAN missed the measured band gap by 0.2 eV on average without spin–orbit coupling, and by 0.13 with it."}, "notes": ["For the gap with spin–orbit coupling, each band edge is moved as the coupling moves it in r²SCAN.", "The DFT code gives the quasiparticle levels, and our own scripts extrapolate them in plane waves and k-points and interpolate them onto a denser mesh of k-points."], "structure": {"cell": {"a": 4.074, "c": 29.612}, "sites": [["Cd", "2a", 0, 0, 0], ["Be", "4e", 0, 0, 0.2033], ["Be", "4e", 0, 0, 0.3905], ["Te", "2c", 0, 0.5, 0.25], ["Te", "4f", 0, 0.5, 0.0637], ["Te", "4f", 0, 0.5, 0.6565]], "relaxed_in": "r²SCAN+rVV10", "starting_structure": "a calculated one, made by putting other elements into a structure from the Materials Project or the Crystallography Open Database and relaxing it with the learned potential PET-OMat"}, "values": {"band_gap_eV": 2.92, "gap_type": "direct", "valence_top_at": "Γ", "conduction_bottom_at": "Γ", "least_direct_gap_eV": 2.92, "numerical_error_eV": 0.06, "quasiparticle_weight_at_valence_top": 0.8, "quasiparticle_weight_at_conduction_bottom": 0.81, "gap_between_the_same_states_in_r²SCAN_eV": 2.15, "gap_between_the_same_states_with_bare_exchange_eV": 7.5, "band_gap_with_spin_orbit_eV": 2.67, "least_direct_gap_with_spin_orbit_eV": 2.67}, "ground_state": {"method": "r²SCAN+rVV10", "program": "dft", "energy_above_hull_meV_per_atom": 34, "band_gap_eV": 2.1, "band_gap_with_spin_orbit_eV": 1.85, "magnetic_order": "none"}, "notes_on_the_results": {"notes": ["G₀W₀ starts from r²SCAN without rVV10, whose gap on this structure is 2.15 eV.", "On 25 k-points, with the screening and the empty bands cut off at 100 eV, G₀W₀'s gap is an unconverged 2.68 eV. Extrapolating the mesh, from 9 and 25 points, changes that by 0.00 eV. Extrapolating the basis, by runs with harder PAW files and cutoffs of up to 260 eV on a coarser mesh, and by a remainder that is fitted to higher cutoffs in small cells, changes it by +0.24 eV. The numerical error is about ±0.06 eV, mostly from the basis."]}, "run_times": {"this_property": ["G₀W₀@r²SCAN quasiparticle energies with their ground state, 4 runs (10 atoms): from 25 s (9 k-points, 612 bands, 100 eV screening cutoff) to 1.8 min (16 k-points, 658 bands, 105 eV screening cutoff) on 4 vCPUs, summing to 4.7 min.", "G₀W₀@r²SCAN quasiparticle energies with their ground state (10 atoms, 16 k-points, 1,241 bands, 165 eV screening cutoff): 75 s on 16 vCPUs (AMD EPYC).", "G₀W₀@r²SCAN quasiparticle energies with their ground state (10 atoms, 16 k-points, 2,397 bands, 260 eV screening cutoff): 2.1 min on 60 vCPUs (AMD EPYC).", "r²SCAN+rVV10 single point with band energies (10 atoms, 49 k-points, bands at 4 k-points): 5 s on 4 vCPUs (AMD EPYC 9R45).", "r²SCAN single point, 2 runs (10 atoms): 5 s (49 k-points) and 9 s (243 k-points) on 4 vCPUs.", "r²SCAN single point with band energies, 2 runs (10 atoms, 49 k-points): 5 s (bands at 9 k-points) and 26 s (bands at 33 k-points) on 4 vCPUs (Intel Xeon).", "r²SCAN+SOC single point with band energies (10 atoms, 49 k-points, with a search for the band edges over many further k-points): 40 s on 4 vCPUs (Intel Xeon 6975P-C).", "Together these used 2.9 vCPU-hours."]}}